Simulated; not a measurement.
{"formula": "C14H12N2O5S", "space_group": "P2_1", "property": "band gap", "method": {"name": "HSE06, without phonons or spin–orbit coupling, but for the values that name the coupling", "program": "dft", "known_error": ""}, "notes": ["Coordinates of k are in the reciprocal axes of the conventional cell."], "structure": {"cell": {"a": 10.515, "b": 5.077, "c": 12.501, "beta": 102.55}, "sites": [["C", "2a", 0.0343, -0.048, 0.2851], ["C", "2a", 0.1268, 0.236, 0.4413], ["C", "2a", 0.1261, 0.1668, 0.333], ["C", "2a", 0.2059, 0.4376, 0.4921], ["C", "2a", 0.207, 0.2992, 0.2757], ["C", "2a", 0.2484, 0.3309, 0.8669], ["C", "2a", 0.2769, 0.6661, 0.0252], ["C", "2a", 0.2926, 0.2162, 0.7802], ["C", "2a", 0.285, 0.5662, 0.4334], ["C", "2a", 0.2873, 0.5, 0.326], ["C", "2a", 0.313, 0.5451, 0.9265], ["C", "2a", 0.4014, 0.3176, 0.7491], ["C", "2a", 0.4217, 0.643, 0.8922], ["C", "2a", 0.4645, 0.5344, 0.8042], ["H", "2a", 0.0383, 0.0516, 0.1223], ["H", "2a", 0.0633, 0.134, 0.485], ["H", "2a", 0.1725, 0.6867, 1.0176], ["H", "2a", 0.2052, 0.4957, 0.5751], ["H", "2a", 0.2071, 0.2487, 0.1915], ["H", "2a", 0.24, 0.0517, 0.7366], ["H", "2a", 0.3136, 0.5438, 0.0974], ["H", "2a", 0.3225, 0.8592, 0.0407], ["H", "2a", 0.351, 0.606, 0.2838], ["H", "2a", 0.4334, 0.232, 0.6802], ["H", "2a", 0.4725, 0.8101, 0.9359], ["H", "2a", 0.4531, 0.1198, 0.2225], ["O", "2a", 0.0207, 0.3176, 0.6582], ["O", "2a", 0.0782, -0.0487, 0.84], ["O", "2a", 0.097, 0.2331, 0.0048], ["O", "2a", 0.3673, 0.8325, 0.5818], ["O", "2a", 0.4294, 0.9079, 0.4306], ["N", "2a", 0.0144, 0.911, 0.1729], ["N", "2a", 0.3667, 0.7839, 0.4859], ["S", "2a", 0.1013, 0.2042, 0.8909]], "relaxed_in": "r²SCAN+rVV10", "starting_structure": "a measured one from the Crystallography Open Database"}, "values": {"band_gap_eV": 3.34, "gap_type": "direct", "valence_top_at": "zone-boundary point k = (0, 0.5, 0.5)", "conduction_bottom_at": "zone-boundary point k = (0, 0.5, 0.5)", "least_direct_gap_eV": 3.34, "band_gap_with_spin_orbit_eV": 3.34}, "ground_state": {"method": "r²SCAN+rVV10", "program": "dft", "energy_above_hull_meV_per_atom": 328, "band_gap_eV": 2.54, "magnetic_order": "none"}, "notes_on_the_results": {"notes": ["The valence bands are as high at the zone-boundary point k = (0.5, 0.5, −0.5), to within 0.01 eV.", "The conduction bands are as low at the zone-boundary point k = (0, 0.5, 0), to within 0.01 eV.", "Spin–orbit coupling doesn't change the gap in r²SCAN on this structure, and so is taken not to change HSE06's.", "The remaining notes are on the crystal's structure and ground state.", "Its volume ends 8% smaller than in the measured structure from which it began. The calculation leaves out thermal and zero-point expansion."]}, "run_times": {"this_property": ["HSE06 single point with band energies (68 atoms, 18 k-points, bands at 7 k-points): 92 s on 32 vCPUs (Intel Xeon).", "r²SCAN single point, 2 runs (68 atoms): 9 s (16 k-points) and 36 s (60 k-points) on 16 vCPUs (Intel Xeon).", "r²SCAN single point with band energies, 2 runs (68 atoms, 16 k-points): 45 s (bands at 48 k-points) and 63 s (bands at 44 k-points) on 16 vCPUs (Intel Xeon).", "r²SCAN+SOC single point with band energies (68 atoms, 16 k-points, with a search for the band edges over many further k-points): 4.8 min on 16 vCPUs (Intel Xeon).", "Together these used 2.8 vCPU-hours.", "Of these, the runs added for a study of the band edges with spin–orbit coupling (methods run: r²SCAN, r²SCAN+SOC) used 2.0 vCPU-hours.", "A calculation may also rest on runs that weren't added for it."]}}